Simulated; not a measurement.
{"formula": "CdZn4Se5", "space_group": "P3m1", "property": "orbital make-up of the electronic states", "method": {"name": "r²SCAN, with Löwdin's projections of the states", "program": "our DFT code", "known_error": "In our tests on 61 crystals, our DFT code and VASP agreed within 0.05 eV on a centre and 1 point on a share nine times in ten, but another choice of orbitals often changes a share by 10 to 60% of itself, and typically moves a centre by 0.1 eV, or by 0.3 for an early metal's d and 0.7 for a metal's p."}, "notes": ["Our DFT code projects the states on free atoms' orbitals, made orthogonal by Löwdin's method, and our own script averages over energy, so counts and shares are approximate.", "A shell's centre is the mean energy of the middle 80% of its filled states, over all its element's atoms, and its marks are the means around their 10% and 90% points. Its count includes its share of the bonds, so a formally empty shell has one too.", "In our tests against measurement (in arXiv:1505.05245 and arXiv:2007.11150), r²SCAN put the d states of Zn and Cd 1.6 to 3.2 eV too high.", "Energies are from the valence-band top, and states are counted down to −17 eV. A shell may have gaps between its marks, so its centre is a mean and needn't be a level. Weight in a distant band can pull a mark far out, and the centre too.", "The shares of the highest filled and the lowest empty state are means over any states that are degenerate with them. Those within 0.3 eV can differ, since a flatter band nearby can outweigh that state.", "These states are calculated without spin–orbit coupling, which would split Se 4p.", "The remaining notes are on the crystal's structure and ground state.", "The gap in r²SCAN is typically 20 to 30% too narrow, by our tests."], "caution": "Some of these results are doubtful; see the notes after them.", "values": {"filled_shells": {"Cd 4d": {"electrons_per_atom": 10.0, "centre_eV": -8.15, "lower_mark_eV": -8.4, "upper_mark_eV": -7.7}, "Zn 3d": {"electrons_per_atom": 10.0, "centre_eV": -6.67, "lower_mark_eV": -6.9, "upper_mark_eV": -6.2}, "Se 4p": {"electrons_per_atom": 5.2, "centre_eV": -2.63, "lower_mark_eV": -5.5, "upper_mark_eV": -1.0}}, "shares_within_0.3_eV_of_the_valence_band_top_percent": {"Se 4p": 92, "Cd 4d": 4, "Zn 3d": 2, "the rest": 2}, "shares_within_0.3_eV_of_the_conduction_band_bottom_percent": {"Se 4p": 10, "the rest": 89}, "shares_of_the_highest_filled_state_percent": {"Se 4p": 93, "Cd 4d": 4, "Zn 3d": 2, "the rest": 1}, "shares_of_the_lowest_empty_state_percent": {"Se 4p": 2, "the rest": 98}}, "structure": {"cell": {"a": 4.056, "c": 33.552}, "sites": [["Cd", "1a", 0, 0, 0], ["Cd", "1a", 0, 0, 0.2086], ["Zn", "1a", 0, 0, 0.4083], ["Zn", "1a", 0, 0, 0.6026], ["Zn", "1a", 0, 0, 0.7969], ["Zn", "1b", "1/3", "2/3", 0.1024], ["Zn", "1b", "1/3", "2/3", 0.3112], ["Zn", "1b", "1/3", "2/3", 0.5055], ["Zn", "1b", "1/3", "2/3", 0.6997], ["Zn", "1b", "1/3", "2/3", 0.8938], ["Se", "1a", 0, 0, 0.0787], ["Se", "1a", 0, 0, 0.2872], ["Se", "1a", 0, 0, 0.4816], ["Se", "1a", 0, 0, 0.6758], ["Se", "1a", 0, 0, 0.8701], ["Se", "1b", "1/3", "2/3", 0.1753], ["Se", "1b", "1/3", "2/3", 0.3844], ["Se", "1b", "1/3", "2/3", 0.5787], ["Se", "1b", "1/3", "2/3", 0.773], ["Se", "1b", "1/3", "2/3", 0.9667]], "relaxed_in": "r²SCAN", "starting_structure": "a calculated one from the Alexandria database"}, "ground_state": {"method": "r²SCAN", "program": "our DFT code", "energy_above_hull_meV_per_atom": 20, "magnetic_order": "none"}, "notes_on_the_results": {"notes": ["The rest of the states lies in shells that aren't named, such as most elements' outer s, or in no orbital, as between the atoms. At the conduction-band bottom it is so large that the named shells are a poor description. Most metals' empty p shells aren't projected on, so their neighbours' counts and shares take in part of that weight.", "The remaining notes are on the crystal's structure and ground state.", "Another structure of this formula, one from the Materials Project in space group I-4m2, lies 11 meV per atom below the crystal."]}, "run_times": {"this_property": ["Our DFT code, r²SCAN single point with density of states (20 atoms, 147 k-points, 768-point k-mesh for the density of states): 89 s on 16 vCPUs (AMD EPYC)."]}}